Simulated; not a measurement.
{"formula": "Cs3Bi2I6Cl3", "space_group": "P-3m1", "property": "the gap in a hybrid whose share of exact exchange follows the crystal's screening", "method": {"name": "a dielectric-dependent hybrid, starting from the crystal as relaxed in r²SCAN+rVV10", "program": "dft", "run_in": "DD-r²SCANH with spin–orbit coupling", "in_general": "DD-r²SCANH is r²SCAN with a share 1/ε∞ of exact exchange at every range. Elements beyond Ni bring spin–orbit coupling, except beside some lanthanides. Zero-point motion, narrowing wide gaps by up to 1 eV, is omitted. Allowing for both, over 39 solids (Riemelmoser et al., 2026, Nat. Commun. 17, 8323) its mean error was 0.1 eV for gaps under 4.5 eV and 0.4 above. HSE06 rivals it only below 2 eV. The DFT code gives the permittivity and the levels, and our own scripts find the band edges among them.", "caveats": ["This hybrid has no fitted number, but its authors chose r²SCAN as its base by agreement with measured band gaps, and this crystal may have been among those compared."]}, "values": {"band_gap_by_DD-r²SCANH_in_eV": 2.58, "excess_of_the_least_direct_gap_over_the_band_gap_by_DD-r²SCANH_in_eV": 0.14, "electronic_permittivity_by_r²SCAN": 4.31}, "structure": {"cell": {"a": 8.231, "c": 9.941}, "sites": [["Cs", "1a", 0, 0, 0], ["Cs", "2d", "1/3", "2/3", 0.3148], ["Bi", "2d", "1/3", "2/3", 0.8353], ["I", "6i", 0.163, 0.837, 0.67], ["Cl", "3e", 0.5, 0, 0]], "relaxed_in": "r²SCAN+rVV10", "starting_structure": "a calculated one, made by putting other elements into a structure from the Materials Project or the Crystallography Open Database and relaxing it with the learned potential PET-OMat"}, "notes_on_the_results": {"notes": ["The DFT code calculated the crystal as relaxed in r²SCAN+rVV10, with no atom moved, in the dielectric-dependent hybrid DD-r²SCANH, which here is r²SCAN with 23.2% exact exchange at every range.", "That share is the inverse of the electronic permittivity, which by perturbation theory in r²SCAN is 4.31, the mean of the principal values 4.13, 4.39 and 4.39.", "Band gap in DD-r²SCANH, with spin–orbit coupling: 2.58 eV, indirect, from a point near k = (0.08, 0, 0) to A. The least direct gap is 2.72 eV, at Γ. Without the coupling the band gap is 3.39 eV. The change that the coupling makes was found on a coarser k-mesh. Here k is in the reciprocal axes of the conventional cell."]}, "run_times": {"this_calculation": ["r²SCAN DFPT permittivity and Born charges with their ground state (14 atoms, 36 k-points, further k-points of its own for the field's response): 61 s on 16 vCPUs (Intel Xeon).", "r²SCAN-based global hybrid single point with band energies, 2 runs (14 atoms): 4.7 min (9 k-points, bands at 6 k-points) and 5.8 min (18 k-points, bands at 4 k-points) on 16 vCPUs (Intel Xeon).", "r²SCAN+SOC single point with band energies (14 atoms, 18 k-points, with a search for the band edges over many further k-points): 19 s on 16 vCPUs (Intel Xeon).", "r²SCAN-based global hybrid+SOC single point with band energies (14 atoms, 9 k-points, bands at 3 k-points): 3.3 min on 32 vCPUs (AMD EPYC).", "Together these used 4.9 vCPU-hours."]}}